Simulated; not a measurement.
{"formula": "Ga4AsP3", "space_group": "P-43m", "property": "electronic permittivity and Born charges", "method": {"name": "HSE06 perturbation theory, with the ions held, on the structure from r²SCAN", "program": "dft", "known_error": "In our tests of HSE06 on 19 crystals without moments, the electronic permittivity was typically 2% from the measured one, and at worst 35% too low."}, "notes": ["The indices and the reflectance, at normal incidence, hold well below the gap and above the vibrations, and the polarisability is by Clausius and Mossotti's relation.", "Tensors have x along a and y in the plane of a and b, and a Born tensor is that of the atom at its site's listed position, with a row for each direction of the field.", "The structure's stability wasn't tested in HSE06.", "The remaining notes are on the crystal's structure and ground state.", "The gap in r²SCAN is typically 20 to 30% too narrow, by our tests."], "values": {"electronic_permittivity": 9.32, "refractive_index": 3.05, "principal_refractive_indices": [3.052, 3.052, 3.052], "birefringence": 0.0, "reflectance_below_the_gap": 0.257, "electronic_polarisability_Å3_per_formula_unit": 29.3, "electronic_permittivity_tensor": [[9.32, 0, 0], [0, 9.32, 0], [0, 0, 9.32]], "born_charges_e": [{"site": "Ga", "mean": 2.19}, {"site": "As", "mean": -1.94}, {"site": "P", "mean": -2.28, "tensor": [[-2.36, 0, 0], [0, -2.24, 0], [0, 0, -2.24]]}]}, "structure": {"cell": {"a": 5.505}, "sites": [["Ga", "4e", 0.2542, 0.2542, 0.2542], ["As", "1a", 0, 0, 0], ["P", "3c", 0, 0.5, 0.5]], "relaxed_in": "r²SCAN", "starting_structure": "an ordered model of a disordered alloy, made by putting other elements into a structure from the Materials Project or the Crystallography Open Database and relaxing it with the learned potential PET-OMat"}, "ground_state": {"method": "r²SCAN", "program": "dft", "energy_above_hull_meV_per_atom": 6, "magnetic_order": "none"}, "run_times": {"this_property": ["HSE06 single point (8 atoms, 32 k-points): 10 s on 16 vCPUs (AMD EPYC).", "HSE06 DFPT permittivity and Born charges with their ground state (8 atoms, 32 k-points, 144-point k-mesh for the field's response in a reduced basis, 3×3×3 k-mesh for the exact exchange in that response): 6.2 min on 16 vCPUs (AMD EPYC).", "Together these used 1.7 vCPU-hours."]}}